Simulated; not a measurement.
{"formula": "InAs", "space_group": "F-43m", "property": "point defect", "of": {"defect": "interstitial Na"}, "method": {"name": "r²SCAN+rVV10 supercell at one k-point, searched from several starting structures in PBEsol, corrected for its size, and set against HSE06's band edges, with the energies of the states that are stable or nearly so from a larger supercell of 128 atoms", "program": "VASP 6.6.1, with our DFT code for the band edges and the permittivity, and pydefect 0.10.1 for the correction", "known_error": "This sort of defect wasn't checked systematically, but donors' levels deeper than 0.1 eV were 0.4 eV from measured ones on average, and anion vacancies' 0.6 eV; formation energies were 0.5 eV off for Schottky and Frenkel pairs, nearly all in halides, and a like calculation of neutral oxygen vacancies was 0.8 eV off; those tests had no larger supercell. This method failed a later check on impurities in Ge, which was that check's only host with a gap under 1 eV. It missed 7 of 21 measured levels, and we allowed at most a fifth. With each missed one put at a band edge, it was off by 24% of the gap on average, and a guess of mid-gap by 23%. That leaves out 9 more, which it hadn't settled or hadn't been run for."}, "caution": "Some of these results are doubtful; see the notes after them.", "structure": {"cell": {"a": 6.082}, "sites": [["In", "4a", 0, 0, 0], ["As", "4c", 0.25, 0.25, 0.25]], "relaxed_in": "r²SCAN+rVV10", "starting_structure": "a measured one from the Crystallography Open Database"}, "values": {"host_band_gap_eV": 0.43, "stable_charges": [1, 0], "transition_levels": [{"charges": "+1/0", "above_valence_band_eV": 0.42, "below_conduction_band_eV": 0.0, "kind": "shallow donor"}], "formation_energy_with_fermi_level_at_valence_band_top_eV": {"+1": -0.11, "0": 0.32}, "formation_energy_with_fermi_level_in_mid_gap_eV": 0.11, "growth_for_these_energies": {"favours_the_defect": "most", "chemical_potentials_from_elements_at_0_K_eV": {"Na": -0.7}, "in_equilibrium_with": ["solid NaInAs (structure by analogy)"]}}, "ground_state": {"method": "r²SCAN+rVV10", "program": "our DFT code", "energy_above_hull_meV_per_atom": 0, "magnetic_order": "none"}, "notes_on_the_results": {"notes": ["Charges from +1 to −1 were calculated, in a supercell of 54 atoms whose images lie 12.9 Å apart. There, at one mean-value k-point, away from Γ, VASP relaxed eight defect structures with PBEsol, and then, with r²SCAN+rVV10, the best at each charge that the defect held. A relaxation stops, often at its first step in the second functional, once it is predicted to gain under 4 meV more in the first or 8 meV in the second, and that gain is counted. One that runs out of steps may have up to 50 meV left. The size correction (after Kumagai and Oba) uses a static permittivity of 14.9, from our DFT code's perturbation theory with r²SCAN. That functional gives this crystal a direct gap of only 0.15 eV, so the permittivity is a rough one, from a coarse k-mesh that avoids the points of high symmetry.", "Aligned by the mean electrostatic potential, HSE06's valence-band top lies 0.14 eV below r²SCAN+rVV10's, and its conduction-band bottom 0.16 eV above r²SCAN+rVV10's, whose gap is 0.13 eV with the supercell's settings. Unless it is said below, a deep level stays put while those edges move, so its depth changes by that edge's shift.", "With r²SCAN+rVV10, VASP also relaxed the states that are stable or nearly so in a larger supercell, of 128 atoms whose images lie 17.2 Å apart, and corrected them likewise. That changed their energies by −0.01 eV at +1. The results include those changes, while the structures and any other state's energy are the first cell's. Counting from the valence-band top, the first cell alone gave (+1/0) shallow, under 0.01 eV from the conduction-band bottom by a hydrogen-like model.", "The level (+1/0) is shallow: no deeper state of its electron was found by a search that began in PBEsol, and a hydrogen-like model with a calculated band mass of 0.046 free-electron masses binds it by under 0.01 eV.", "At a charge of +1, it has 4 As at 2.70 Å and 6 In at 3.12 Å.", "From its element at 0 K, whatever else that would form, it costs 0.70 eV less.", "With the Fermi level less than 0.11 eV above the valence-band top its energy is below zero, so it would form until it had pushed the Fermi level back.", "Only its likeliest places were calculated, so a lower one may have been missed. With so narrow a gap in r²SCAN the bands are far from parabolic, so the band mass is rough, and so is a shallow level's depth. Only the nearest neighbours are listed, so longer bonds may be left out.", "The functionals r²SCAN+rVV10 and HSE06 agree that this defect can turn positive (a donor level), and that it is stable at a charge of +1 and 0. A level counts here however deep it is, and needn't dope the crystal. The one level that can be compared is (+1/0): r²SCAN+rVV10 and HSE06 make it shallow by the same hydrogen-like model, and differ by 2% of the gap. These results aren't independent: the hybrid starts from r²SCAN+rVV10's structures and spins and tries no other charge, and r²SCAN+rVV10 takes HSE06's band edges. The defect wasn't calculated in DD-RSH-CAM.", "Across a series of dopants between the atoms in this crystal, r²SCAN+rVV10 and HSE06 only partly agree on the trend of the levels that both give as values. Among 6 dopants, 15 pairs of those levels have the same charges and lie at least 5% of the gap apart in some functional, and both put 11 of these pairs in the same order. That leaves out any level that one of them doesn't settle, on which they may agree less. On whether a dopant can turn positive, negative, both or neither anywhere in the gap, they agree for 11 of the 11 whose stable charges both give. DD-RSH-CAM has too few of those levels to be compared.", "The remaining notes are on the crystal's structure and ground state.", "In r²SCAN+rVV10, a gap as narrow as this crystal's is often half the real one, or less."]}, "run_times": {"this_property": ["Our DFT code, r²SCAN single point, 2 runs (2 atoms): 2 s (6×6×6 k-mesh) and 6 s (9×9×9 k-mesh) on 4 vCPUs (AMD EPYC 9R45).", "Our DFT code, r²SCAN single point with band energies, 4 runs (2 atoms, 7×7×7 k-mesh): from 3 s (bands at 2 k-points) to 5 s (bands at 4 k-points) on 4 vCPUs, summing to 16 s.", "Our DFT code, HSE06 single point with band energies, 2 runs (2 atoms, 7×7×7 k-mesh): 5 s (bands at 1 k-point) and 17 s (bands at 2 k-points) on 16 vCPUs (AMD EPYC).", "Our DFT code, r²SCAN DFPT permittivity and Born charges with their ground state (2 atoms, 5×5×5 k-mesh): 16 s on 4 vCPUs (Intel Xeon Platinum 8488C).", "Our DFT code, r²SCAN DFPT Γ-point phonons with their ground state (2 atoms, 5×5×5 k-mesh): 31 s on 4 vCPUs (Intel Xeon Platinum 8259CL).", "pydefect, finite-size charge corrections, 9 runs: 2 to 4 s each on 4 vCPUs (AMD EPYC), summing to 27 s.", "Its runs, timed or not, include those on the perfect crystal, and any on an element, but not those behind its hull of competing phases."]}}